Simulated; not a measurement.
{"formula": "SrCaMo2O8", "space_group": "I-4m2", "property": "dielectric response", "method": {"name": "r²SCAN perturbation theory, at 0 K", "program": "dft", "known_error": "In our tests against measurements, in r²SCAN, electronic permittivities under 5, in transition metals' compounds, were typically 10% off (4 crystals), and static ones under 20 were 4% off (85, mostly measured at room temperature)."}, "notes": ["The indices and the reflectance, at normal incidence, hold well below the gap and above the vibrations, and the polarisability is by Clausius and Mossotti's relation. A single permittivity is a mean over directions, and the single index and the reflectance follow from the mean electronic permittivity. The principal indices are listed lowest first, and the birefringence is their spread.", "Tensors have x along a and y in the plane of a and b, and a Born tensor is that of the atom at its site's listed position, with a row for each direction of the field. An element's sites are numbered in the structure's order.", "The listed frequencies are harmonic, at Γ and transverse, with each degenerate set given once. Stability away from Γ wasn't calculated.", "The static permittivity is for a cell that keeps its shape, so it leaves out any part from a piezoelectric strain.", "The remaining notes are on the crystal's structure and ground state.", "In a wide-gap oxide of Ti, V, Nb, Ta, Mo or W, the gap in r²SCAN is typically 0 to 15% below the measured edge of absorption, by our tests."], "values": {"static_permittivity": 8.01, "electronic_permittivity": 3.11, "ionic_permittivity": 4.9, "refractive_index": 1.76, "principal_refractive_indices": [1.734, 1.734, 1.824], "birefringence": 0.09, "reflectance_below_the_gap": 0.076, "electronic_polarisability_Å3_per_formula_unit": 18.8, "static_permittivity_tensor": [[6.57, 0, 0], [0, 6.57, 0], [0, 0, 10.9]], "electronic_permittivity_tensor": [[3.01, 0, 0], [0, 3.01, 0], [0, 0, 3.33]], "born_charges_e": [{"site": "Sr", "mean": 2.8, "tensor": [[2.67, 0, 0], [0, 2.67, 0], [0, 0, 3.07]]}, {"site": "Ca", "mean": 2.85, "tensor": [[2.65, 0, 0], [0, 2.65, 0], [0, 0, 3.23]]}, {"site": "Mo1", "mean": 3.64, "tensor": [[3.52, 0, 0], [0, 3.52, 0], [0, 0, 3.9]]}, {"site": "Mo2", "mean": 3.74, "tensor": [[3.52, 0, 0], [0, 3.52, 0], [0, 0, 4.17]]}, {"site": "O1", "mean": -1.62, "tensor": [[-2.37, 0, -0.99], [0, -0.71, 0], [-0.97, 0, -1.78]]}, {"site": "O2", "mean": -1.64, "tensor": [[-2.37, 0, -1.05], [0, -0.73, 0], [-1.02, 0, -1.82]]}], "infrared_active_frequencies_cm-1": [82, 93, 116, 160, 167, 187, 197, 206, 282, 343, 355, 409, 826, 831, 860, 866], "permittivity_that_each_adds": [0.01, 0.02, 0.11, 1.33, 0.99, 0.81, 0.52, 0.18, 0.19, 0.01, 0.04, 0.0, 0.08, 0.42, 0.16, 0.05], "other_optical_frequencies_cm-1": [56, 144, 272, 328, 329, 377, 922, 951], "highest_polar_longitudinal_frequency_cm-1": 946}, "measured": ["Measured on SrCa(MoO4)2 (alloy, I41/a): highest zone-centre phonon 880 cm⁻¹ (Raman)."], "structure": {"cell": {"a": 7.53, "c": 6.707}, "sites": [["Sr", "2a", 0, 0, 0], ["Ca", "2c", 0, 0.5, 0.25], ["Mo", "2b", 0, 0, 0.5], ["Mo", "2d", 0, 0.5, 0.75], ["O", "8i", 0.187, 0, 0.6598], ["O", "8i", 0.3184, 0, 0.084]], "relaxed_in": "r²SCAN", "starting_structure": "a calculated one from the Alexandria database"}, "ground_state": {"method": "r²SCAN", "program": "dft", "energy_above_hull_meV_per_atom": 51, "magnetic_order": "none"}, "notes_on_the_results": {"notes": ["Of the 4.90 that the ions add to the mean permittivity, 1.33 comes from the vibration at 160 cm⁻¹ (kinetic energy 80% Ca and 14% O), 0.99 from that at 167 cm⁻¹ (41% Ca, 33% O, 16% Mo and 10% Sr) and 0.81 from that at 187 cm⁻¹ (54% Sr, 23% O and 21% Mo). The lowest vibration that adds 0.1 or more is at 116 cm⁻¹ (47% Mo, 26% O and 22% Sr), and adds 0.11. The polar vibrations' mean frequency, weighted by what each adds and taken over inverse squares, is 187 cm⁻¹.", "The lowest optical vibration's kinetic energy is 100% O, and the highest one's 100% O."]}, "run_times": {"this_property": ["r²SCAN DFPT Γ-point phonons, permittivity and Born charges with their ground state (12 atoms, 45 k-points, further k-points of its own for the field's response): 24 s on 16 vCPUs (Intel Xeon)."]}}